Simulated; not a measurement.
{"formula": "ZnGaAlTeSe3", "space_group": "P1", "property": "effective masses", "method": {"name": "r²SCAN+rVV10 without spin–orbit coupling or phonons, as the bare bands' conductivity masses, averaged over each edge's carriers at 300 K", "program": "The DFT code and BoltzTraP2 26.3.1", "known_error": "In our tests against HSE06 with spin–orbit coupling, r²SCAN's mean masses were 8% off for the electrons of 12 semiconductors and 13% off for the holes of nine, which were mostly too light."}, "notes": ["A carrier's mass is the harmonic mean over directions.", "The distance to the next band is the least at one k-point, among the states within 0.1 eV of the edge.", "Spin–orbit coupling on its heavy atoms can change the masses markedly.", "The remaining notes are on the crystal's structure and ground state.", "The gap in r²SCAN+rVV10 is typically 20 to 30% too narrow, by our tests.", "With spin–orbit coupling a gap in r²SCAN+rVV10 is usually too narrow, so it needn't be nearer the real one than the gap without."], "values": {"electron_mass_mₑ": 0.27, "electron_masses_by_direction_mₑ": {"at 7° from [11−1]": 0.22, "at 8° from [1−10]": 0.28, "at 11° from [111]": 0.34}, "electron_density_of_states_mass_mₑ": 0.28, "effective_density_of_conduction_states_at_300_K_per_cm3": 3.8e+18, "conduction_bottom_at": "Γ", "distance_to_the_next_conduction_band_eV": 0.41, "hole_mass_mₑ": 0.57, "hole_masses_by_direction_mₑ": {"at 6° from [11−1]": 0.23, "at 10° from [111]": 1.7, "at 9° from [1−10]": 3.5}, "hole_density_of_states_mass_mₑ": 1.1, "effective_density_of_valence_states_at_300_K_per_cm3": 3.1e+19, "valence_top_at": "Γ", "distance_to_the_next_valence_band_eV": 0.17}, "structure": {"cell": {"a": 5.646, "b": 5.669, "c": 6.771, "alpha": 113.42, "beta": 113.74, "gamma": 91.04}, "sites": [["Zn", "1a", 0, 0, 0], ["Ga", "1a", 0.2261, 0.7413, 0.4876], ["Al", "1a", 0.4832, 0.518, 0.0021], ["Te", "1a", 0.6199, 0.1418, 0.7199], ["Se", "1a", 0.1025, 0.6117, 0.7395], ["Se", "1a", 0.3775, 0.3831, 0.257], ["Se", "1a", 0.8571, 0.8846, 0.2559]], "relaxed_in": "r²SCAN+rVV10", "starting_structure": "a calculated one from the Open Quantum Materials Database"}, "ground_state": {"method": "r²SCAN+rVV10", "program": "dft", "energy_above_hull_meV_per_atom": 29, "magnetic_order": "none"}, "run_times": {"this_property": ["r²SCAN+rVV10 single point with band energies, 5 runs (7 atoms, 4×4×4 k-mesh): from 9 s (bands at 170 k-points) to 14 s (bands at 320 k-points) on 16 vCPUs (AMD EPYC), summing to 58 s.", "BoltzTraP2, band interpolation and Boltzmann transport (7 atoms, 5 bands, 695 irreducible k-points): 19 s on 4 vCPUs (AMD EPYC).", "Together these used 17 vCPU-minutes."]}}